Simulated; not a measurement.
{"series": "Responses to fields and strains: AlN with 8 X on cation sites and 8 Si on cation sites, in a cell of 48 formula units, stress-free", "what_changes": "the element X", "about": "These values are gathered from the members' own records, and the series may have further members that aren't given here. A pair of members is compared in the methods that have both. The methods disagree on it if two put it in opposite orders, each by more than any stated margin, and it's otherwise too close to tell if one is within that margin. Signs are counted likewise. A percentage is null where the mean size is within the margin. Agreement between methods doesn't show that they're right.", "quantities": [{"quantity": "the wurtzite phase's static permittivity along c", "methods_and_checks": ["DFT, for one domain at 0 K, from structures that the learned potential PET-MAD proposed. Each functional has its own relaxations. Against measurements, the static permittivity of stress-free cells in r²SCAN+rVV10 had errors of −35 to +15% (9 values) in AlN and its alloys."], "members": [{"member": "Mg", "r²SCAN+rVV10": 9.38, "r²SCAN": 9.41, "PBEsol": 10.06, "LDA": 9.78, "HSE06": 9.36}, {"member": "Ca", "r²SCAN+rVV10": 10.88, "r²SCAN": 11.27, "PBEsol": 11.51, "LDA": 11.08, "HSE06": 11.45}, {"member": "Zn", "r²SCAN+rVV10": 9.68, "r²SCAN": 9.73, "PBEsol": 10.36, "LDA": 10.05, "HSE06": 9.64}, {"member": "Be", "r²SCAN+rVV10": 9.92, "r²SCAN": 9.98, "PBEsol": 10.53, "LDA": 10.24, "HSE06": 9.9}, {"member": "Sr", "note": "No value in r²SCAN+rVV10. It had 1 of its 24 columns turn over."}], "agreement": {"margin": 0.05, "all methods": {"on_each_member's_sign": {"agree": 4, "disagree": 0}, "on_each_pair's_order": {"agree": 6, "disagree": 0}}, "r²SCAN against r²SCAN+rVV10": {"on_each_member's_sign": {"agree": 4, "disagree": 0}, "on_each_pair's_order": {"agree": 6, "disagree": 0}, "mean_difference": 0.132, "mean_absolute_difference_as_percent_of_the_mean_size": 1.3, "mean_absolute_difference_in_changes_between_members_as_percent_of_their_mean_size": 23.0}, "PBEsol against r²SCAN+rVV10": {"on_each_member's_sign": {"agree": 4, "disagree": 0}, "on_each_pair's_order": {"agree": 6, "disagree": 0}, "mean_difference": 0.65, "mean_absolute_difference_as_percent_of_the_mean_size": 6.5, "mean_absolute_difference_in_changes_between_members_as_percent_of_their_mean_size": 5.5}, "LDA against r²SCAN+rVV10": {"on_each_member's_sign": {"agree": 4, "disagree": 0}, "on_each_pair's_order": {"agree": 6, "disagree": 0}, "mean_difference": 0.322, "mean_absolute_difference_as_percent_of_the_mean_size": 3.2, "mean_absolute_difference_in_changes_between_members_as_percent_of_their_mean_size": 13.7}, "HSE06 against r²SCAN+rVV10": {"on_each_member's_sign": {"agree": 4, "disagree": 0}, "on_each_pair's_order": {"agree": 6, "disagree": 0}, "mean_difference": 0.122, "mean_absolute_difference_as_percent_of_the_mean_size": 1.6, "mean_absolute_difference_in_changes_between_members_as_percent_of_their_mean_size": 38.6}}}, {"quantity": "the wurtzite phase's e33, in C/m²", "methods_and_checks": ["DFT, for one domain at 0 K, from structures that the learned potential PET-MAD proposed. Each functional has its own relaxations. Against measurements, the constants e of stress-free cells in r²SCAN+rVV10 had errors of −13 to +24% (14 values) in AlN and its alloys."], "members": [{"member": "Mg", "r²SCAN+rVV10": 1.44, "r²SCAN": 1.39, "PBEsol": 1.51, "LDA": 1.58, "HSE06": 1.45}, {"member": "Ca", "r²SCAN+rVV10": 1.04, "r²SCAN": 0.85, "PBEsol": 1.19, "LDA": 1.32, "HSE06": 0.79}, {"member": "Zn", "r²SCAN+rVV10": 1.19, "r²SCAN": 1.14, "PBEsol": 1.26, "LDA": 1.33, "HSE06": 1.2}, {"member": "Be", "r²SCAN+rVV10": 1.27, "r²SCAN": 1.21, "PBEsol": 1.4, "LDA": 1.48, "HSE06": 1.31}, {"member": "Sr", "note": "No value in r²SCAN+rVV10. It had 1 of its 24 columns turn over."}], "agreement": {"margin": 0.015, "all methods": {"on_each_member's_sign": {"agree": 4, "disagree": 0}, "on_each_pair's_order": {"agree": 5, "disagree": 0, "too_close_to_tell": 1}}, "r²SCAN against r²SCAN+rVV10": {"on_each_member's_sign": {"agree": 4, "disagree": 0}, "on_each_pair's_order": {"agree": 6, "disagree": 0}, "mean_difference": -0.0875, "mean_absolute_difference_as_percent_of_the_mean_size": 7.1, "mean_absolute_difference_in_changes_between_members_as_percent_of_their_mean_size": 33.6}, "PBEsol against r²SCAN+rVV10": {"on_each_member's_sign": {"agree": 4, "disagree": 0}, "on_each_pair's_order": {"agree": 6, "disagree": 0}, "mean_difference": 0.105, "mean_absolute_difference_as_percent_of_the_mean_size": 8.5, "mean_absolute_difference_in_changes_between_members_as_percent_of_their_mean_size": 23.4}, "LDA against r²SCAN+rVV10": {"on_each_member's_sign": {"agree": 4, "disagree": 0}, "on_each_pair's_order": {"agree": 5, "disagree": 0, "too_close_to_tell": 1}, "mean_difference": 0.193, "mean_absolute_difference_as_percent_of_the_mean_size": 15.6, "mean_absolute_difference_in_changes_between_members_as_percent_of_their_mean_size": 38.3}, "HSE06 against r²SCAN+rVV10": {"on_each_member's_sign": {"agree": 4, "disagree": 0}, "on_each_pair's_order": {"agree": 6, "disagree": 0}, "mean_difference": -0.0475, "mean_absolute_difference_as_percent_of_the_mean_size": 6.3, "mean_absolute_difference_in_changes_between_members_as_percent_of_their_mean_size": 68.0}}}, {"quantity": "the wurtzite phase's d33 with its plane clamped, in pm/V", "methods_and_checks": ["DFT, for one domain at 0 K, from structures that the learned potential PET-MAD proposed. Each functional has its own relaxations. Against measurements, the constants d of stress-free cells in r²SCAN+rVV10 had errors of −22 to +28% (9 values) in AlN and its alloys."], "members": [{"member": "Mg", "r²SCAN+rVV10": 4.15, "r²SCAN": 4.01, "PBEsol": 4.72, "LDA": 4.71, "HSE06": 4.19}, {"member": "Ca", "r²SCAN+rVV10": 3.51, "r²SCAN": 2.93, "PBEsol": 4.3, "LDA": 4.54, "HSE06": 2.77}, {"member": "Zn", "r²SCAN+rVV10": 3.07, "r²SCAN": 2.95, "PBEsol": 3.48, "LDA": 3.46, "HSE06": 3.14}, {"member": "Be", "r²SCAN+rVV10": 3.26, "r²SCAN": 3.12, "PBEsol": 3.87, "LDA": 3.9, "HSE06": 3.38}, {"member": "Sr", "note": "No value in r²SCAN+rVV10. It had 1 of its 24 columns turn over."}], "agreement": {"margin": 0.05, "all methods": {"on_each_member's_sign": {"agree": 4, "disagree": 0}, "on_each_pair's_order": {"agree": 4, "disagree": 2}}, "r²SCAN against r²SCAN+rVV10": {"on_each_member's_sign": {"agree": 4, "disagree": 0}, "on_each_pair's_order": {"agree": 4, "disagree": 1, "too_close_to_tell": 1}, "mean_difference": -0.245, "mean_absolute_difference_as_percent_of_the_mean_size": 7.0, "mean_absolute_difference_in_changes_between_members_as_percent_of_their_mean_size": 39.5}, "PBEsol against r²SCAN+rVV10": {"on_each_member's_sign": {"agree": 4, "disagree": 0}, "on_each_pair's_order": {"agree": 6, "disagree": 0}, "mean_difference": 0.595, "mean_absolute_difference_as_percent_of_the_mean_size": 17.0, "mean_absolute_difference_in_changes_between_members_as_percent_of_their_mean_size": 33.8}, "LDA against r²SCAN+rVV10": {"on_each_member's_sign": {"agree": 4, "disagree": 0}, "on_each_pair's_order": {"agree": 6, "disagree": 0}, "mean_difference": 0.655, "mean_absolute_difference_as_percent_of_the_mean_size": 18.7, "mean_absolute_difference_in_changes_between_members_as_percent_of_their_mean_size": 57.3}, "HSE06 against r²SCAN+rVV10": {"on_each_member's_sign": {"agree": 4, "disagree": 0}, "on_each_pair's_order": {"agree": 4, "disagree": 2}, "mean_difference": -0.127, "mean_absolute_difference_as_percent_of_the_mean_size": 6.9, "mean_absolute_difference_in_changes_between_members_as_percent_of_their_mean_size": 74.8}}}, {"quantity": "the wurtzite phase's thickness coupling kt², in %", "methods_and_checks": ["DFT, for one domain at 0 K, from structures that the learned potential PET-MAD proposed. Each functional has its own relaxations. Against measurements, the coupling of stress-free cells in r²SCAN+rVV10 had errors of −4 to +94% (7 values) in AlN and its alloys."], "members": [{"member": "Mg", "r²SCAN+rVV10": 6.7, "r²SCAN": 6.3, "PBEsol": 7.4, "LDA": 7.9, "HSE06": 6.8}, {"member": "Ca", "r²SCAN+rVV10": 3.7, "r²SCAN": 2.4, "PBEsol": 4.8, "LDA": 5.8, "HSE06": 2.1}, {"member": "Zn", "r²SCAN+rVV10": 4.1, "r²SCAN": 3.8, "PBEsol": 4.6, "LDA": 4.9, "HSE06": 4.2}, {"member": "Be", "r²SCAN+rVV10": 4.5, "r²SCAN": 4.1, "PBEsol": 5.5, "LDA": 6.0, "HSE06": 4.8}, {"member": "Sr", "note": "No value in r²SCAN+rVV10. It had 1 of its 24 columns turn over."}], "agreement": {"margin": 0.15, "all methods": {"on_each_member's_sign": {"agree": 4, "disagree": 0}, "on_each_pair's_order": {"agree": 5, "disagree": 1}}, "r²SCAN against r²SCAN+rVV10": {"on_each_member's_sign": {"agree": 4, "disagree": 0}, "on_each_pair's_order": {"agree": 6, "disagree": 0}, "mean_difference": -0.6, "mean_absolute_difference_as_percent_of_the_mean_size": 12.6, "mean_absolute_difference_in_changes_between_members_as_percent_of_their_mean_size": 31.9}, "PBEsol against r²SCAN+rVV10": {"on_each_member's_sign": {"agree": 4, "disagree": 0}, "on_each_pair's_order": {"agree": 5, "disagree": 1}, "mean_difference": 0.825, "mean_absolute_difference_as_percent_of_the_mean_size": 17.4, "mean_absolute_difference_in_changes_between_members_as_percent_of_their_mean_size": 22.3}, "LDA against r²SCAN+rVV10": {"on_each_member's_sign": {"agree": 4, "disagree": 0}, "on_each_pair's_order": {"agree": 5, "disagree": 1}, "mean_difference": 1.4, "mean_absolute_difference_as_percent_of_the_mean_size": 29.5, "mean_absolute_difference_in_changes_between_members_as_percent_of_their_mean_size": 44.7}, "HSE06 against r²SCAN+rVV10": {"on_each_member's_sign": {"agree": 4, "disagree": 0}, "on_each_pair's_order": {"agree": 6, "disagree": 0}, "mean_difference": -0.275, "mean_absolute_difference_as_percent_of_the_mean_size": 11.1, "mean_absolute_difference_in_changes_between_members_as_percent_of_their_mean_size": 60.6}}}, {"quantity": "the wurtzite phase's C33, in GPa", "methods_and_checks": ["DFT, for one domain at 0 K, from structures that the learned potential PET-MAD proposed. Each functional has its own relaxations. Against measurements, the stiffness of stress-free cells in r²SCAN+rVV10 had errors of −16 to +14% (19 values) in AlN and its alloys."], "members": [{"member": "Mg", "r²SCAN+rVV10": 348.0, "r²SCAN": 347.0, "PBEsol": 321.0, "LDA": 336.0, "HSE06": 345.0}, {"member": "Ca", "r²SCAN+rVV10": 297.0, "r²SCAN": 289.0, "PBEsol": 276.0, "LDA": 292.0, "HSE06": 285.0}, {"member": "Zn", "r²SCAN+rVV10": 389.0, "r²SCAN": 387.0, "PBEsol": 362.0, "LDA": 383.0, "HSE06": 383.0}, {"member": "Be", "r²SCAN+rVV10": 390.0, "r²SCAN": 388.0, "PBEsol": 362.0, "LDA": 380.0, "HSE06": 386.0}, {"member": "Sr", "note": "No value in r²SCAN+rVV10. It had 1 of its 24 columns turn over."}], "agreement": {"margin": 1.5, "all methods": {"on_each_member's_sign": {"agree": 4, "disagree": 0}, "on_each_pair's_order": {"agree": 5, "disagree": 1}}, "r²SCAN against r²SCAN+rVV10": {"on_each_member's_sign": {"agree": 4, "disagree": 0}, "on_each_pair's_order": {"agree": 5, "disagree": 0, "too_close_to_tell": 1}, "mean_difference": -3.25, "mean_absolute_difference_as_percent_of_the_mean_size": 0.9, "mean_absolute_difference_in_changes_between_members_as_percent_of_their_mean_size": 6.6}, "PBEsol against r²SCAN+rVV10": {"on_each_member's_sign": {"agree": 4, "disagree": 0}, "on_each_pair's_order": {"agree": 5, "disagree": 0, "too_close_to_tell": 1}, "mean_difference": -25.8, "mean_absolute_difference_as_percent_of_the_mean_size": 7.2, "mean_absolute_difference_in_changes_between_members_as_percent_of_their_mean_size": 6.6}, "LDA against r²SCAN+rVV10": {"on_each_member's_sign": {"agree": 4, "disagree": 0}, "on_each_pair's_order": {"agree": 5, "disagree": 0, "too_close_to_tell": 1}, "mean_difference": -8.25, "mean_absolute_difference_as_percent_of_the_mean_size": 2.3, "mean_absolute_difference_in_changes_between_members_as_percent_of_their_mean_size": 7.8}, "HSE06 against r²SCAN+rVV10": {"on_each_member's_sign": {"agree": 4, "disagree": 0}, "on_each_pair's_order": {"agree": 5, "disagree": 0, "too_close_to_tell": 1}, "mean_difference": -6.25, "mean_absolute_difference_as_percent_of_the_mean_size": 1.8, "mean_absolute_difference_in_changes_between_members_as_percent_of_their_mean_size": 9.1}}}]}